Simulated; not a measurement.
{"formula": "La3Mg2Sn4", "space_group": "C2/m", "property": "optical response and colour of a metal", "method": {"name": "r²SCAN", "program": "dft", "known_error": "In our tests on 21 metals, its reflectance near 633 nm missed the measured one by 4 percentage points in the median, but by 19 to 28 in copper, TiN and AuAl₂, and in an earlier test by 38 in VN."}, "notes": ["The spectrum is that of independent particles, without local fields or spin–orbit coupling. The free electrons' damping isn't calculated, but taken as 0.1 eV. The transitions between bands are smeared by 0.1 eV, and their lifetimes, which would smooth peaks and dips, are left out.", "A reflectance is a flat surface's at normal incidence, and the colour is that of its mirror reflection in daylight. They and ε are means over polarisations. The film is free-standing and has that mean ε, and the sunlight is AM1.5G. The sphere is far smaller than the wavelength, and a value for a range is a mean over photon energy.", "r²SCAN misplaces the f levels of La, so the transitions from or to them are unreliable.", "The lowest plasmon is taken as the first energy at which ε₁ rises through zero with an ε₂ under 2, or under 5 if that zero is sharp. The strongest peak of energy loss can lie far higher. Over 8 eV ε₁ often grazes zero, so the plasmon can be many eV wide, and another zero could have counted. Its energy hasn't been tested against measurement."], "values": {"unscreened_plasma_energy_of_free_electrons_eV": 2.25, "least_unscreened_plasma_energy_over_polarisations_eV": 1.64, "polarisation_of_plasmon_and_onset": "in the direction in which the crystal conducts best", "lowest_plasmon_eV": 12.55, "interband_onset_eV": null, "reflectance_percent": {"450 nm": 51, "550 nm": 49, "633 nm": 49, "650 nm": 49}, "permittivity_at_633_nm": {"ε1": 7.8, "ε2": 19}, "interband_ε2": {"0.5 eV": 29, "0.75 eV": 31, "1 eV": 26, "1.25 eV": 23, "1.5 eV": 19, "2 eV": 20, "3 eV": 17, "5 eV": 7.2}, "colour_CIELAB": {"L*": 76, "a*": 0, "b*": -2, "C*": 2}, "sunlight_absorbed_by_an_opaque_piece_percent": 49, "daylight_through_a_10_nm_film_percent": 23, "width_of_hyperbolic_range_eV": 0.0, "absorption_of_a_small_sphere_in_water_um2_per_um3": {"400 to 700 nm": 12, "700 to 1350 nm": 4.9}, "mean_interband_ε2_from_800_to_2500_nm": 26}, "structure": {"cell": {"a": 12.635, "b": 4.675, "c": 9.507, "beta": 112.15}, "sites": [["La", "2a", 0, 0, 0], ["La", "4i", 0.3794, 0, 0.3117], ["Mg", "4i", 0.3086, 0, 0.6435], ["Sn", "4i", 0.0823, 0, 0.3896], ["Sn", "4i", 0.2893, 0, 0.9369]], "relaxed_in": "r²SCAN", "starting_structure": "a calculated one from the Alexandria database"}, "ground_state": {"method": "r²SCAN", "program": "dft", "energy_above_hull_meV_per_atom": 27, "magnetic_order": "none"}, "notes_on_the_results": {"notes": ["The free electrons' plasma energy is 2.25 eV (2.8 along b, 2.2 at 17° from a and 1.6 at 40° from c). The plasmon is given for light polarised in the direction in which the crystal conducts best. That polarisation's ε₁ first rises through zero at 0.50 eV, but with an ε₂ of 34 that is too damped to count as a plasmon. The lowest zero that is sharp, or has little loss, is the plasmon at 12.55 eV.", "Up to 8 eV, the mean ε₂ of the transitions between bands has a local peak of 31 at 0.7 eV. For light polarised in the direction in which the crystal conducts best, the ε₂ of the transitions between bands is already over 1 at 0.3 eV, the lowest energy that is looked at, so no onset is given. A clear window, in which it stays under 1 just above the plasmon, is looked for only where the plasmon lies under 5 eV.", "At 633 nm, depending on the polarisation, the reflectance runs from 48 to 50%, a contrast of 2 points.", "The absorption of a small sphere of it in water has no strong, clear peak between 0.5 and 5 eV, but rises to 74 μm² per μm³ by 5 eV. The sphere's plasmon needs ε₁ near −3.5 and a small ε₂.", "From 2.78 eV to 3.11 eV, ε₁ is negative for one polarisation and positive for another, and that is the widest of several such stretches. But to count as hyperbolic it has to be larger in size than ε₂ in both, and no such range is 0.05 eV wide. Within that stretch it comes nearest at 2.94 eV, where ε is −2.3 + 19i at 32° from a and 2.1 + 17i at 54° from c."]}, "run_times": {"this_property": ["r²SCAN single point with independent-particle optics (9 atoms, 240 k-points, 163 bands, k·p interpolation between the k-points): 3.7 min on 4 vCPUs (AMD EPYC)."]}}